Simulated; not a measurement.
{"formula": "C2H7BF4N4O", "space_group": "P2_1/c", "property": "spin–orbit splittings at the band edges", "method": {"name": "r²SCAN with spin–orbit coupling", "program": "dft", "known_error": "In our tests on 11 semiconductors with no atom heavier than tellurium, r²SCAN's split-off energies were typically 5% under the measured ones (in Carrier and Wei, arXiv:cond-mat/0403409), while its gaps are usually too narrow, and its spin splittings have had only one test against measurement (Sakano et al., arXiv:1205.3005)."}, "notes": ["The bands, and so the gap, were made self-consistent with spin–orbit coupling, with no atom moved.", "The crystal has an inversion, which with time reversal keeps every level twofold, so no band's spins are split.", "Coordinates of k are in the reciprocal axes of the conventional cell.", "The remaining notes are on the crystal's structure and ground state.", "In a crystal of molecules, the gap in r²SCAN+rVV10 was typically 35 to 45% narrower than by G₀W₀ in our tests."], "structure": {"cell": {"a": 7.792, "b": 9.296, "c": 9.455, "beta": 106.1}, "sites": [["C", "4e", 0.1279, 0.2128, 0.4887], ["C", "4e", 0.1326, 0.6059, 0.1865], ["H", "4e", 0.0887, 0.1783, 0.2649], ["H", "4e", 0.1259, 0.5627, 0.3963], ["H", "4e", 0.1743, 0.6471, -0.0097], ["H", "4e", 0.322, 0.516, 0.355], ["H", "4e", 0.358, 0.5768, 0.1243], ["H", "4e", 0.3553, 0.2267, 0.4206], ["H", "4e", 0.3715, 0.2148, 0.0979], ["B", "4e", 0.3377, 0.5542, 0.7153], ["O", "4e", 0.0589, 0.2211, 0.5914], ["N", "4e", 0.0366, 0.1588, 0.3512], ["N", "4e", 0.1973, 0.5575, 0.3221], ["N", "4e", 0.2263, 0.6002, 0.0897], ["N", "4e", 0.2949, 0.2461, 0.9983], ["F", "4e", 0.1638, 0.5445, 0.6246], ["F", "4e", 0.3479, 0.647, 0.8319], ["F", "4e", 0.3949, 0.0858, 0.2731], ["F", "4e", 0.4548, 0.5976, 0.6342]], "relaxed_in": "r²SCAN+rVV10", "starting_structure": "a measured one from the Crystallography Open Database"}, "values": {"r²SCAN_gap_without_the_coupling_eV": 5.53, "r²SCAN_gap_with_the_coupling_eV": 5.53, "valence_top_at": "near k = (0.29, 0.42, −0.46)", "conduction_bottom_at": "zone-boundary point k = (0.5, 0, 0)", "valence_spin_splitting_meV": 0, "valence_spin_splitting_coefficient_α_eV_Å": 0, "conduction_spin_splitting_meV": 0, "conduction_spin_splitting_coefficient_α_eV_Å": 0}, "ground_state": {"method": "r²SCAN+rVV10", "program": "dft", "energy_above_hull_meV_per_atom": 19, "magnetic_order": "none"}, "notes_on_the_results": {"notes": ["Without the coupling, neither edge is a threefold level that lies clear of the other bands, so no split-off energy is given."]}, "run_times": {"this_property": ["r²SCAN single point, 2 runs (76 atoms): 42 s (16 k-points) and 65 s (60 k-points) on 4 vCPUs (Intel Xeon 6975P-C).", "r²SCAN single point with band energies (76 atoms, 16 k-points, bands at 69 k-points): 3 s on one H100 GPU.", "r²SCAN single point with band energies (76 atoms, 16 k-points, bands at 72 k-points): 66 s on 16 vCPUs (Intel Xeon).", "r²SCAN+SOC single point with band energies (76 atoms, 16 k-points, with a search for the band edges over many further k-points): 34 s on 16 vCPUs (Intel Xeon).", "Together these used 34 vCPU-minutes and 3 s of an H100."]}}